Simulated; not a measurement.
{"formula": "LaZr9O20", "space_group": "P1", "property": "relaxed structure and formation energy", "method": {"name": "r²SCAN", "program": "dft", "known_error": "On oxides and halides in our tests, it missed measured formation enthalpies by 0.07 eV per atom and volumes by 1% on average. Its competing phases and elements may have used any of our builds. Put on one zero, their energies agreed within 0.13 meV per atom in nine of ten, but about one magnetic run in fifty ended in another state."}, "notes": ["A learned potential took the relaxation's first steps, and DFT finished it. No distortion of lower symmetry was looked for, except any that an order of spins or orbitals brings, so the crystal may be unstable against one.", "The hull is built from a list of measured and predicted phases of these elements, in the same method. Most of those were relaxed by a learned potential and then loosely by DFT, which in a few left the potential's cell as it was.", "In our tests the cohesive energies of 22 transition metals missed by 0.4 eV per atom on average, and a compound carries its elements' errors in proportion.", "A label such as Zr1 counts that element's sites, in the structure's order.", "The formation energy is relative to double hcp La, ω-Zr (lower in r²SCAN than its usual form) and O₂ molecules.", "Where the moments lie on non-metals, the gap in r²SCAN can be far narrower than a hybrid functional's.", "r²SCAN can choose the wrong magnetic order, or give one to a crystal that really has none."], "caution": "Some of these results are doubtful; see the notes after them.", "values": {"formation_energy_eV_per_atom": -3.611, "energy_above_hull_meV_per_atom": 80, "cohesive_energy_eV_per_atom": 7.34, "band_gap_eV": 1.09, "density_g_per_cm3": 5.97, "volume_Å3_per_atom": 11.86, "magnetic_order": "ferromagnetic", "kind_of_order_is_decided_in_this_method": false, "net_moment_μB_per_formula_unit": 1.0, "dimensions_of_bonding": 3, "is_polar": true, "nearest_neighbours_Å": {"Zr–O": 2.03, "La–O": 2.33}, "neighbours": {"La": "8 O at 2.33 to 2.64 Å", "Zr1, Zr2, Zr3, Zr5 and Zr8": "7 O at 2.04 to 2.46 Å [more O from 2.86 Å]", "Zr4, Zr6 and Zr9": "7 O at 2.03 to 2.32 Å [more O from 3.04 Å]", "Zr7": "8 O at 2.07 to 2.74 Å", "O1, O5 and O8": "3 Zr at 2.05 to 2.35 Å and 1 La at 2.33 to 2.53 Å", "O2 and O14": "2 Zr at 2.03 to 2.10 Å (132 to 146° apart) and 1 La at 2.35 to 2.42 Å", "O3 and O11": "3 Zr at 2.06 to 2.32 Å", "O4, O9, O12, O13 and O17": "4 Zr at 2.05 to 2.46 Å", "O6, O10 and O18": "3 Zr at 2.04 to 2.25 Å", "O7": "3 Zr (1 at 2.22, 1 at 2.23 and 1 at 2.27 Å)", "O15": "3 Zr (1 at 2.05, 1 at 2.08 and 1 at 2.74 Å, the nearest two 118° apart) and 1 La at 2.43 Å", "O16": "4 Zr (3 at 2.13 to 2.19 and 1 at 2.46 Å)", "O19 and O20": "3 Zr at 2.10 to 2.34 Å and 1 La at 2.56 to 2.64 Å"}, "shortest_distances_of_other_pairs_Å": {"Zr–Zr": 3.47, "La–Zr": 3.57}, "lowest_mixture_of_other_formulas": [{"formula": "ZrO2", "space_group": "P2_1/c", "share_of_atoms": 0.8, "formation_energy_eV_per_atom": -3.742, "structure_is_from": "the Materials Project"}, {"formula": "La2Zr2O7", "space_group": "Fd-3m", "share_of_atoms": 0.183, "formation_energy_eV_per_atom": -3.801, "structure_is_from": "the Materials Project"}, {"formula": "O2", "space_group": "C2/m", "share_of_atoms": 0.017, "formation_energy_eV_per_atom": -0.028, "structure_is_from": "the Materials Project"}], "energy_above_that_mixture_meV_per_atom": 80}, "structure": {"cell": {"a": 6.37, "b": 7.333, "c": 8.423, "alpha": 75.22, "beta": 77.26, "gamma": 71.1}, "sites": [["La", "1a", -0.0041, -0.0086, -0.0029], ["Zr", "1a", 0.2005, 0.8082, 0.6003], ["Zr", "1a", 0.1944, 0.3029, 0.6003], ["Zr", "1a", 0.384, 0.0958, 0.2178], ["Zr", "1a", 0.4146, 0.6093, 0.2055], ["Zr", "1a", 0.5845, 0.9072, 0.803], ["Zr", "1a", 0.606, 0.4202, 0.7902], ["Zr", "1a", 0.8002, 0.2029, 0.3983], ["Zr", "1a", 0.7903, 0.6954, 0.4145], ["Zr", "1a", 0.9731, 0.4953, 0.0071], ["O", "1a", 0.0182, 0.2006, 0.1678], ["O", "1a", 0.1481, 0.6403, 0.09], ["O", "1a", 0.129, 0.5579, 0.4198], ["O", "1a", 0.1769, 0.128, 0.4403], ["O", "1a", 0.2384, 0.9768, 0.7468], ["O", "1a", 0.3134, 0.5098, 0.6865], ["O", "1a", 0.3391, 0.3474, 0.0029], ["O", "1a", 0.396, 0.9118, 0.0488], ["O", "1a", 0.4045, 0.7861, 0.3685], ["O", "1a", 0.5084, 0.3086, 0.2801], ["O", "1a", 0.5292, 0.1527, 0.5995], ["O", "1a", 0.5945, 0.7196, 0.6408], ["O", "1a", 0.6184, 0.5754, 0.9621], ["O", "1a", 0.6644, 0.1256, 0.8778], ["O", "1a", 0.7189, 0.9528, 0.2424], ["O", "1a", 0.766, 0.5404, 0.2378], ["O", "1a", 0.8101, 0.3799, 0.5539], ["O", "1a", 0.9124, 0.9064, 0.4982], ["O", "1a", 0.9235, 0.7651, 0.8281], ["O", "1a", 0.9777, 0.3369, 0.8248]], "relaxed_in": "r²SCAN", "before_relaxation": {"source": "a calculated one from the Materials Project", "space_group": "P1", "cell": {"a": 6.494, "b": 7.446, "c": 8.243, "alpha": 77.37, "beta": 75.44, "gamma": 71.97}, "sites": [["La", "1a", 0, 0, 0], ["Zr", "1a", 0.1967, 0.7979, 0.5985], ["Zr", "1a", 0.2046, 0.3008, 0.5979], ["Zr", "1a", 0.397, 0.101, 0.2024], ["Zr", "1a", 0.4106, 0.6012, 0.1983], ["Zr", "1a", 0.5972, 0.9061, 0.7943], ["Zr", "1a", 0.606, 0.4114, 0.7914], ["Zr", "1a", 0.7931, 0.2004, 0.4034], ["Zr", "1a", 0.8043, 0.6952, 0.4004], ["Zr", "1a", 0.9951, 0.5024, 0.0037], ["O", "1a", 0.0219, 0.2006, 0.1744], ["O", "1a", 0.0872, 0.6882, 0.1534], ["O", "1a", 0.112, 0.5811, 0.4735], ["O", "1a", 0.1858, 0.123, 0.4402], ["O", "1a", 0.249, 0.9736, 0.7411], ["O", "1a", 0.2912, 0.5235, 0.739], ["O", "1a", 0.322, 0.3771, 0.0561], ["O", "1a", 0.3947, 0.9125, 0.0443], ["O", "1a", 0.4118, 0.7786, 0.365], ["O", "1a", 0.4791, 0.325, 0.3359], ["O", "1a", 0.5219, 0.1826, 0.6501], ["O", "1a", 0.6027, 0.7121, 0.64], ["O", "1a", 0.6204, 0.5759, 0.9616], ["O", "1a", 0.6499, 0.1349, 0.9322], ["O", "1a", 0.7104, 0.9792, 0.2714], ["O", "1a", 0.7664, 0.5344, 0.2363], ["O", "1a", 0.8205, 0.3787, 0.5539], ["O", "1a", 0.8824, 0.9277, 0.5415], ["O", "1a", 0.9181, 0.7737, 0.8539], ["O", "1a", 0.9837, 0.3318, 0.8317]]}}, "notes_on_the_results": {"notes": ["Another state ties with parallel spins, which are shown by convention.", "The lowest orders that were compared lie within 1 meV per magnetic atom of each other, so in this method the crystal would order only below about 10 K, if at all, unless other pairs of spins couple more strongly.", "The crystal's relaxation moved far from the starting structure.", "Through its 8 O, La shares edges with 10 Zr, and corners with 2 Zr. Through its 7 to 8 O, each Zr shares edges with 0 to 2 La and 5 to 8 Zr, and corners with 0 to 1 La and 3 to 6 Zr.", "Learned potentials relaxed some other structures of this formula and put them higher, and DFT didn't calculate them, so one may still be lower.", "The magnetic order is undecided, since the lowest states are too close to rank with confidence.", "The gap depends on the order: in r²SCAN and on the same k-points, another state, with opposed spins and no net moment, has a gap that is 0.07 eV wider.", "Whether the band gap is direct is left open, since the calculated cell is nearly 5 copies of a smaller one, whose bands it folds together."]}, "run_times": {"relaxation_and_ground_state": ["The learned potential PET-MAD, first guess at the structure, which DFT may not use (30 atoms): 16 s on 4 vCPUs (Intel Xeon).", "r²SCAN single point, 17 runs (spin-polarised): from 10 s (30 atoms, 18 k-points, light settings) to 1.8 min (60 atoms, 60 k-points) on 16 vCPUs (AMD EPYC), summing to 7.0 min.", "r²SCAN single point (30 atoms, 18 k-points, light settings): 22 s on 4 vCPUs (AMD EPYC).", "r²SCAN relaxation (30 atoms, 120 k-points, spin-polarised, 18 steps): 3.2 min on 16 vCPUs (AMD EPYC).", "r²SCAN single point with band energies, 3 runs (30 atoms, 120 k-points, spin-polarised): from 75 s (bands at 30 k-points) to 1.7 min (bands at 60 k-points) on 16 vCPUs (AMD EPYC), summing to 4.3 min.", "Together these used 3.9 vCPU-hours."]}}